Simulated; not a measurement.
{"formula": "BaAg2SiSe4", "space_group": "I-42m", "property": "electric field gradients and quadrupole couplings", "method": {"name": "r²SCAN+rVV10", "program": "dft", "known_error": "In our tests on 74 crystals, 83 quadrupole couplings of various elements lay typically 10% from the measured ones, and within 25% four times in five, though small ones can be far off."}, "notes": ["The gradients are for atoms at rest. Vzz is the tensor's principal value of largest size. A coupling is the size of eQVzz/h, for the isotope's tabulated quadrupole moment Q (Stone, IAEA, INDC(NDS)-0833, 2021).", "The remaining notes are on the crystal's structure and ground state.", "r²SCAN+rVV10 puts Cu's and Ag's filled d levels too high, so such a compound's gap is typically 0.6 to 1.1 eV too narrow, and can close."], "values": {"sites": {"Ag": {"Vzz_1e21_V_per_m2": 10.6, "asymmetry": 0.0}, "Ba": {"Vzz_1e21_V_per_m2": -2.27, "asymmetry": 0.0, "Vzz_axis": "along c", "isotope": "137Ba", "quadrupole_coupling_size_MHz": 12.9, "highest_NQR_line_MHz": 6.47}, "Si": {"Vzz_1e21_V_per_m2": 0.72, "asymmetry": 0.0}, "Se": {"Vzz_1e21_V_per_m2": 23.0, "asymmetry": 0.75}}}, "structure": {"cell": {"a": 7.073, "c": 8.221}, "sites": [["Ag", "4d", 0, 0.5, 0.25], ["Ba", "2a", 0, 0, 0], ["Si", "2b", 0, 0, 0.5], ["Se", "8i", 0.1887, 0.1887, 0.3458]], "relaxed_in": "r²SCAN+rVV10", "starting_structure": "a calculated one from the Open Quantum Materials Database"}, "ground_state": {"method": "r²SCAN+rVV10", "program": "dft", "energy_above_hull_meV_per_atom": 0, "magnetic_order": "none"}, "run_times": {"this_property": ["r²SCAN+rVV10 single point with electric field gradients (8 atoms, 192 k-points): 23 s on 4 vCPUs (AMD EPYC)."]}}